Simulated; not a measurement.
{"formula": "Ac2CuRuO6", "space_group": "I4/m", "property": "orbital make-up of the electronic states", "method": {"name": "r²SCAN+U (U = 3 eV on Cu), with Löwdin's projections of the states", "program": "our DFT code", "known_error": "In our tests on eleven compounds of Cr to Ni, VASP's U, which acts on other orbitals than our DFT code's, gave the d states 1 to 9 points more of the valence edge, in one made the lowest empty state another band's, and moved the d states' centre up by up to 0.4 eV and the anion's p down by up to 0.6 in the five where those were compared, while another choice of orbitals often changes a share by 10 to 60% of itself."}, "notes": ["Our DFT code projects the states on free atoms' orbitals, made orthogonal by Löwdin's method, and our own script averages over energy, so counts and shares are approximate.", "A shell's centre is the mean energy of the middle 80% of its filled states, over all its element's atoms, and its marks are the means around their 10% and 90% points. Its count includes its share of the bonds, so a formally empty shell has one too.", "What a shell has below the lowest energy that is counted, as in the 2s bands of N, O and F, is left out, so its count can be short.", "Energies are from the Fermi level, and states are counted down to −12 eV. A shell may have gaps between its marks, so its centre is a mean and needn't be a level. Weight in a distant band can pull a mark far out, and the centre too.", "The U lowers the filled states of the shell that it acts on and raises the empty ones, so these figures depend on its size.", "Densities of states are of both spins, and are converged to about 5%, except beside narrow peaks and in dips. Those at the Fermi level are averaged over about 0.1 eV, so beside a steep edge they take in its tail.", "The rest of the states lies in shells that aren't named, such as most elements' outer s, or in no orbital, as between the atoms. Most metals' empty p shells aren't projected on, so their neighbours' counts and shares take in part of that weight.", "The d shell of Ac is wide enough to take in part of the neighbours' states, so its weight in the filled states and at the Fermi level can be too high.", "The f shell of Ac is empty in the free atom, so its count is mixed in from other states, and its weight in the filled states and at the Fermi level depends much on the projection.", "The values leave out spin–orbit coupling.", "The remaining notes are on the crystal's structure and ground state.", "The ground state's two gaps alone don't show whether spin–orbit coupling has inverted the bands.", "The magnetic orders were compared without spin–orbit coupling, which is strong on Ru, and can change which is lowest.", "r²SCAN+U can choose the wrong magnetic order, or give one to a crystal that really has none."], "caution": "The crystal's structure or ground state is in some doubt; see the notes after the results.", "structure": {"cell": {"a": 5.584, "c": 8.299}, "sites": [["Cu", "2a", 0, 0, 0], ["Ac", "4d", 0, 0.5, 0.25], ["Ru", "2b", 0, 0, 0.5], ["O", "4e", 0, 0, 0.2664], ["O", "8h", 0.1964, 0.3033, 0]], "relaxed_in": "r²SCAN+U (U = 3 eV on Cu)", "starting_structure": "a calculated one from the Open Quantum Materials Database"}, "values": {"filled_shells": {"Cu 3d": {"electrons_per_atom": 9.3, "centre_eV": -4.4, "lower_mark_eV": -6.5, "upper_mark_eV": -2.3}, "Ac 6d": {"electrons_per_atom": 1.0, "centre_eV": -4.8, "lower_mark_eV": -6.8, "upper_mark_eV": -2.5}, "Ac 5f": {"electrons_per_atom": 0.4, "centre_eV": -4.36, "lower_mark_eV": -6.8, "upper_mark_eV": -2.5}, "Ru 4d": {"electrons_per_atom": 5.8, "centre_eV": -4.38, "lower_mark_eV": -7.1, "upper_mark_eV": -0.8}, "O 2p": {"electrons_per_atom": 4.8, "centre_eV": -4.32, "lower_mark_eV": -6.8, "upper_mark_eV": -2.3}}, "states_at_the_fermi_level_per_eV_per_atom": 0.046, "mean_states_per_eV_per_atom_in_ranges_from_the_fermi_level": {"−1.5 to 0 eV": 0.18, "−0.3 to 0 eV": 0.12, "0 to 0.3 eV": 0.34, "0 to 1.5 eV": 0.2}, "shares_at_the_fermi_level_percent": {"Ru 4d": 34, "Cu 3d": 33, "O 2p": 27, "Ac 6d": 1, "Ac 5f": 1, "the rest": 5}, "states_at_the_fermi_level_per_eV_per_atom_of_its_element": {"Cu 3d": 0.15, "Ac 6d": 0.002, "Ac 5f": 0.002, "Ru 4d": 0.16, "O 2p": 0.02}}, "ground_state": {"method": "r²SCAN+U", "program": "our DFT code", "energy_above_hull_meV_per_atom": 0, "magnetic_order": "antiferromagnetic", "kind_of_order_is_decided_in_this_method": false}, "notes_on_the_results": {"notes": ["Within 1.5 eV of the Fermi level the density of states, per eV and atom and averaged over about 0.1 eV, is highest (1.10) at +0.35 eV. It stays above half of that from +0.23 to +0.47 eV. Unaveraged, it is under 0.002, as in a gap or a very light band, from about +0.53 to +1.67 eV.", "The remaining notes are on the crystal's structure and ground state.", "The magnetic order is undecided, since the lowest states are too close to rank with confidence.", "The Cu and Ru ions lie on a symmetry axis and, by a rough count from the net moment, may have their d level partly filled, and no run started from a Jahn–Teller distortion that alternates from ion to ion. So r²SCAN+U could have missed a gap that needs such a distortion, or an order of the orbitals or charges.", "The electrons with a U may settle in several states, and this is the lowest that a search found in this cell.", "The crystal comes out as a metal with its U, which suits insulators: a U favours moments, and an order of charges or orbitals that would open a gap can be missed."]}, "run_times": {"this_property": ["Our DFT code, r²SCAN+U single point with density of states (20 atoms, 245 k-points, 1,152-point k-mesh for the density of states, spin-polarised): 1.8 min on 16 vCPUs (Intel Xeon)."]}}